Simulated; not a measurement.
{"formula": "AgCuTiSe3", "space_group": "P2_1/m", "property": "refractive index and optical absorption", "method": {"name": "r²SCAN by independent particles, moved to HSE06's gap, without excitons, local fields, phonons or spin–orbit coupling", "program": "dft", "known_error": "In our tests on 54 crystals with direct gaps over 1.2 eV, it missed the refractive index measured below the gap by 3% on average, while Abbe numbers were about a quarter too high, and absorption near the edge was often only half the measured."}, "notes": ["The onsets share the error of HSE06's gap. In our tests on nine compounds of Cu with an early transition metal, HSE06 was usually too wide, by 0.3 eV on average, and in two such oxides of Ag it was within 0.25.", "Coordinates of k are in the reciprocal axes of the conventional cell.", "The remaining notes are on the crystal's structure and ground state.", "r²SCAN puts Cu's and Ag's filled d levels too high, so such a compound's gap is typically 0.6 to 1.1 eV too narrow, and can close."], "caution": "Some of these results are doubtful; see the notes after them.", "values": {"refractive_index_at_long_wavelengths": 3.73, "electronic_permittivity": 13.9, "refractive_index_at_589_nm": 3.98, "refractive_index_at_589_nm_by_polarisation": {"along b": 3.69, "at 33° from a": 3.63, "at 49° from c": 4.56}, "birefringence_at_long_wavelengths": 0.788, "birefringence_at_589_nm": 0.922, "abbe_number": null, "onset_of_direct_absorption_at_1_per_μm_eV": 0.88, "onset_above_band_gap_eV": 0.15, "onset_of_direct_absorption_at_10_per_μm_eV": 1.38, "direct_absorption_at_589_nm_per_μm": 35, "efficiency_of_an_ideal_solar_cell_0.5_μm_thick_by_direct_absorption_percent": 22.2}, "structure": {"cell": {"a": 8.539, "b": 3.679, "c": 8.394, "beta": 106.17}, "sites": [["Ag", "2e", 0.1318, 0.25, 0.103], ["Cu", "2e", 0.8938, 0.25, 0.4258], ["Ti", "2e", 0.3316, 0.25, 0.8034], ["Se", "2e", 0.0215, 0.25, 0.7283], ["Se", "2e", 0.6104, 0.25, 0.3755], ["Se", "2e", 0.6528, 0.25, 0.9609]], "relaxed_in": "r²SCAN", "starting_structure": "a calculated one from the Alexandria database"}, "ground_state": {"method": "r²SCAN", "program": "dft", "energy_above_hull_meV_per_atom": 46, "magnetic_order": "none"}, "notes_on_the_results": {"notes": ["Every transition is moved up by 0.49 eV, which makes the least direct gap 0.76 eV, as in HSE06. The band gap in HSE06 is 0.73 eV, and without phonons nothing is absorbed between the two.", "The transition across r²SCAN's least direct gap, at the zone-boundary point k = (0.5, 0, −0.5), is forbidden or nearly so: its Kane energy 2|p|²/m is under 0.01 eV. The first transition at that point whose mean Kane energy is 1 eV or more lies 1.15 eV higher.", "Some polarisation reaches 1 per μm at 0.80 eV, and at 1.31 eV all of them do, a spread of 0.51 eV. The first polarisation lies along b and the last at 7° from c, 90° apart.", "Up to 8 eV, the mean ε₂, smoothed by 0.1 eV, has a peak of 14 at 2.4 eV.", "Light of 589 nm lies above the direct gap, so the index there is the real part of a complex one, which we haven't tested and which can change fast with the wavelength. The mean index doesn't rise from 656 nm to 486, where it is 4.02 and 3.12, so it has no Abbe number.", "Sunlight (AM1.5G) offers 59.1 mA/cm² above the band gap of 0.73 eV, of which a film 500 nm thick on a mirror, with no reflection at its front, absorbs 53.7. With only the radiative loss of a perfect absorber with that gap, a film's efficiency would be 22.2%. That is as uncertain as the absorption near the edge.", "The shift exceeds the gap that it corrects, so the strength of the absorption near the edge is uncertain."]}, "run_times": {"this_property": ["HSE06 single point with band energies, 2 runs (12 atoms, 70 k-points): 38 s (bands at 5 k-points) and 44 s (bands at 9 k-points) on 16 vCPUs (AMD EPYC).", "HSE06 single point (12 atoms, 70 k-points): 37 s on 16 vCPUs (AMD EPYC).", "r²SCAN single point with independent-particle optics (12 atoms, 120 k-points, 60-point k-mesh for the optics, 157 bands, k·p interpolation between the k-points): 1.7 min on 4 vCPUs (AMD EPYC).", "r²SCAN single point with independent-particle optics (12 atoms, 120 k-points, 1 k-point for the optics, 26 empty bands): 47 s on 4 vCPUs (AMD EPYC).", "Together these used 42 vCPU-minutes."]}}